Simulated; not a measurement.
{"material": "amorphous SiO₂/largely crystalline HfO₂ with an oxide layer of 50% Rb and 50% Tb", "family": "dipole layers between amorphous silica and largely crystalline hafnia", "design": {"dopant": "Rb", "codopant": "Tb", "share": 50}, "added_cations_1e14_per_cm2": {"Rb": 3.63, "Tb": 3.63}, "method": "Learned potentials made this structure. NEP89 quenched the two films, and PET-MAD relaxed them, and then, with every mass set to 25 u, melted the middle of the stack at 5000 K, held it at 3200 K for 4.5 ps, cooled it to 1400 K in 9 ps and then to 100 K, and relaxed it. r²SCAN in our DFT code at 500 eV (PAW, Γ point, dipole correction) then relaxed it for up to 12 steps, towards 0.12 eV/Å. Atoms tagged 0 stayed where the potentials put them, and those tagged 2 moved as one body. The undoped stacks' and crystalline oxides' values were calculated beforehand in our DFT code, with the same PAW files. A threshold shift is the vacuum step of a blank, which is the same stack with a layer of HfO₂, less this stack's. The learned potential is poor for open 4f shells, so it melted Y in place of Tb, and only the DFT relaxation tells the two apart. There Tb is trivalent, with its 4f electrons held in the core, so their levels are left out of the gap.", "check_against_measurements": "This method missed its check: for six elements, differences between mean shifts were 0.32 V off, where 0.25 was allowed and predicting no change gives 0.44. That supports a large change's direction, and not its size. The other quantities are unchecked. No measured shift was compared for Rb. No measured shift was compared for Tb.", "limits": "There is no silicon channel, gate metal or fixed charge, and the layer was put at the interface by hand. The potentials have no explicit long-range electrostatics. PET-MAD's energies favour large dipoles more than r²SCAN's do, so it probably exaggerates differences between layers. The slab's free faces can set its gap. The melt's height is fixed by an assumed volume for each oxide, which the added thickness mostly repeats.", "note": "This is one small glass. Its step scatters from glass to glass by 0.6 to 1.2 V, depending on the layer, so only the mean of many is a prediction. A state's shares are as our DFT code divides it among the atoms, and another division would give other shares.", "caution": "Some of these results are doubtful; see the notes after them.", "zero_of_the_shifts": "The blank only adds HfO₂ to HfO₂, which should shift nothing, yet its vacuum step lies 0.26 ± 0.05 V from that of the stack with no layer, for an unknown cause. So the zero of these shifts is unsure by about that much, and those from the blank were mostly more negative than the measured ones.", "threshold_shift_of_all_cells_V": {"mean": -1.155, "standard_error": 0.095, "cells": 125, "mean_from_the_stack_with_no_layer": -0.887}, "r2SCAN": {"vacuum_step_hafnia_less_silica_eV": 1.625, "slab_gap_eV": 2.248, "highest_filled_state_shares": {"Si": 0.0, "O": 0.95, "Hf": 0.04, "Rb": 0.01, "Tb": 0.0}, "lowest_empty_state_shares": {"Si": 0.27, "O": 0.68, "Hf": 0.0, "Rb": 0.03, "Tb": 0.01}, "threshold_shift_V": -3.42, "largest_force_left_eV_per_angstrom": 0.097, "dopants": {"Rb": {"effective_coordination_number": 5.35, "oxygen_bond_angstrom": 2.899, "share_of_its_oxygens_on_Si": 0.45, "share_of_its_oxygens_on_Hf": 0.5}, "Tb": {"effective_coordination_number": 4.96, "oxygen_bond_angstrom": 2.243, "share_of_its_oxygens_on_Si": 0.12, "share_of_its_oxygens_on_Hf": 0.81}}, "Si_O_Si_bridges": 47, "oxygens_on_one_Si": 2, "O_O_bonds": 0}, "structure_from_the_learned_potentials": {"cell_angstrom": [10.5, 10.5, 29.0], "elements": "Si O O Si O O Si O O O O O O O O O O O Si Si O Si O O O O Si Si O O Si O O Si Si O Si O Si Si O O O O Si Si O O O O O O O Si Si O O O Si Si Si O O Si O O O Si O O O Si O O O O Hf O O O O Hf O O O O Hf O O O O O O Hf O Hf O O Hf O O O O Hf Hf Hf Hf Hf O Hf Hf Hf Hf O Hf Hf Hf O Hf O O O O Hf O Hf O O O O O O O O O O Hf O O Hf O Hf O O Rb O O O Rb Tb O Tb Rb O Rb Tb Tb O O O", "tags": "0010011010001101100100001001101110110010011110000110110111001001011101011112112111121122221212222122122211212111212211221112211122121222112221121111111111111111", "positions_angstrom": [[9.808, 4.388, 5.906], [6.827, 3.411, 7.7], [9.783, 6.631, 11.85], [0.954, 9.727, 6.354], [6.502, 7.398, 5.358], [4.65, 6.769, 9.988], [2.989, 4.487, 9.022], [2.878, 5.903, 8.262], [8.507, 7.555, 9.718], [0.759, 0.532, 5.368], [5.803, 4.938, 5.91], [9.678, 7.114, 7.362], [6.736, 5.271, 12.926], [4.416, 1.038, 11.49], [9.866, 4.404, 7.521], [2.997, 8.399, 8.988], [9.708, 1.294, 11.842], [4.779, 7.23, 7.195], [6.358, 0.833, 6.342], [8.728, 0.225, 11.063], [8.28, 4.0, 5.512], [10.03, 7.358, 5.798], [0.396, 3.266, 5.413], [7.738, 0.859, 7.24], [6.167, 4.468, 10.214], [0.888, 8.255, 5.672], [6.811, 3.658, 6.104], [9.671, 7.907, 10.809], [2.483, 9.839, 11.186], [4.859, 0.7, 7.058], [0.122, 4.007, 8.859], [2.489, 7.277, 11.373], [6.374, 2.765, 12.137], [3.263, 0.778, 7.492], [5.834, 3.44, 8.987], [3.082, 4.758, 10.627], [3.914, 7.117, 8.538], [10.159, 9.804, 7.376], [5.965, 1.53, 11.186], [6.037, 6.415, 6.553], [4.265, 3.652, 8.519], [0.299, 3.87, 12.073], [5.998, 1.947, 9.631], [1.675, 3.681, 8.631], [3.703, 6.148, 11.256], [0.844, 1.93, 6.218], [7.196, 6.24, 7.712], [6.655, 10.052, 5.361], [10.175, 5.834, 5.232], [1.803, 1.842, 11.27], [10.464, 5.291, 9.854], [2.39, 1.992, 6.781], [0.534, 8.373, 10.087], [2.976, 0.837, 10.712], [7.415, 8.677, 5.755], [9.098, 9.219, 11.605], [10.163, 2.755, 9.802], [3.152, 0.917, 9.121], [9.21, 0.554, 7.887], [8.287, 7.394, 8.13], [0.263, 2.414, 11.266], [6.299, 2.237, 5.497], [8.869, 8.301, 5.11], [2.124, 8.462, 10.35], [10.222, 1.77, 7.418], [8.453, 4.326, 11.296], [7.126, 0.383, 11.417], [6.877, 4.289, 11.716], [7.6, 8.695, 7.397], [8.986, 0.317, 9.478], [2.43, 9.941, 7.022], [9.866, 5.061, 11.346], [8.151, 2.958, 17.951], [8.101, 5.502, 18.268], [5.784, 7.71, 19.227], [6.241, 8.996, 23.878], [2.887, 0.552, 16.676], [0.85, 4.963, 18.184], [2.743, 8.998, 23.88], [6.286, 5.388, 20.126], [8.232, 8.162, 18.022], [6.506, 4.151, 18.203], [5.896, 4.586, 16.399], [4.488, 6.593, 21.876], [1.349, 8.097, 15.029], [2.586, 5.277, 20.291], [4.486, 2.595, 23.452], [9.739, 6.557, 23.837], [0.99, 9.317, 22.067], [2.74, 3.744, 23.89], [6.652, 7.583, 15.048], [6.237, 1.302, 23.823], [4.405, 0.855, 18.224], [2.74, 10.432, 22.347], [0.982, 1.347, 21.867], [6.242, 10.433, 22.35], [4.486, 1.342, 21.866], [8.491, 0.222, 17.997], [9.741, 10.437, 22.353], [9.741, 9.0, 23.885], [6.309, 2.56, 19.602], [4.491, 9.315, 22.061], [7.99, 1.346, 21.871], [4.491, 7.849, 23.457], [1.044, 1.271, 19.735], [7.942, 1.279, 19.554], [0.987, 2.595, 23.457], [2.376, 7.267, 16.515], [6.234, 3.744, 23.88], [9.851, 9.234, 18.541], [7.809, 7.006, 19.6], [9.638, 4.173, 18.782], [7.992, 7.849, 23.457], [6.294, 0.04, 20.233], [6.238, 5.184, 22.356], [2.738, 5.184, 22.362], [2.714, 4.237, 17.629], [0.829, 7.763, 17.923], [0.99, 7.851, 23.462], [9.738, 1.304, 23.827], [9.871, 2.487, 19.775], [2.81, 0.304, 20.307], [3.6, 6.19, 17.878], [9.74, 5.187, 22.363], [7.993, 6.595, 21.875], [1.106, 6.72, 19.738], [9.793, 10.499, 20.209], [4.459, 3.998, 18.802], [7.99, 4.069, 22.07], [7.994, 9.318, 22.064], [2.353, 2.687, 19.251], [2.74, 6.556, 23.833], [9.773, 5.374, 20.3], [2.736, 1.302, 23.818], [0.989, 4.07, 22.075], [6.243, 6.553, 23.827], [4.35, 6.183, 19.718], [3.44, 9.02, 17.39], [4.485, 4.066, 22.065], [7.988, 2.598, 23.457], [9.737, 3.746, 23.889], [4.327, 2.076, 19.745], [1.023, 0.257, 17.971], [0.986, 6.598, 21.879], [2.725, 3.332, 13.96], [4.002, 7.607, 15.22], [2.325, 5.306, 15.917], [9.784, 7.848, 20.012], [6.546, 7.994, 12.221], [4.324, 9.38, 19.467], [4.385, 10.369, 15.289], [2.8, 9.239, 14.075], [9.24, 6.768, 15.718], [4.274, 5.995, 12.693], [9.763, 1.16, 15.754], [5.49, 8.837, 16.314], [5.432, 5.887, 14.711], [2.806, 2.558, 16.563], [2.88, 7.763, 19.965], [1.824, 0.383, 14.977]]}, "structure_after_r2SCAN": {"cell_angstrom": [10.5, 10.5, 29.0], "elements": "Si O O Si O O Si O O O O O O O O O O O Si Si O Si O O O O Si Si O O Si O O Si Si O Si O Si Si O O O O Si Si O O O O O O O Si Si O O O Si Si Si O O Si O O O Si O O O Si O O O O Hf O O O O Hf O O O O Hf O O O O O O Hf O Hf O O Hf O O O O Hf Hf Hf Hf Hf O Hf Hf Hf Hf O Hf Hf Hf O Hf O O O O Hf O Hf O O O O O O O O O O Hf O O Hf O Hf O O Rb O O O Rb Tb O Tb Rb O Rb Tb Tb O O O", "tags": "0010011010001101100100001001101110110010011110000110110111001001011101011112112111121122221212222122122211212111212211221112211122121222112221121111111111111111", "positions_angstrom": [[9.808, 4.388, 5.906], [6.827, 3.411, 7.7], [9.785, 6.617, 11.843], [0.954, 9.727, 6.354], [6.502, 7.398, 5.358], [4.653, 6.745, 9.953], [2.973, 4.476, 8.992], [2.878, 5.903, 8.262], [8.516, 7.549, 9.706], [0.759, 0.532, 5.368], [5.803, 4.938, 5.91], [9.678, 7.114, 7.362], [6.824, 5.436, 12.826], [4.416, 1.056, 11.471], [9.866, 4.404, 7.521], [2.989, 8.398, 8.963], [9.732, 1.28, 11.818], [4.779, 7.23, 7.195], [6.358, 0.833, 6.342], [8.724, 0.232, 11.065], [8.28, 4.0, 5.512], [10.03, 7.358, 5.798], [0.396, 3.266, 5.413], [7.738, 0.859, 7.24], [6.177, 4.513, 10.166], [0.888, 8.255, 5.672], [6.811, 3.658, 6.104], [9.657, 7.902, 10.83], [2.508, 9.845, 11.122], [4.859, 0.7, 7.058], [0.129, 4.007, 8.861], [2.522, 7.26, 11.328], [6.322, 2.864, 12.125], [3.263, 0.778, 7.492], [5.834, 3.455, 8.994], [3.027, 4.736, 10.585], [3.914, 7.117, 8.538], [10.159, 9.804, 7.376], [5.966, 1.593, 11.212], [6.037, 6.415, 6.553], [4.265, 3.652, 8.519], [0.279, 3.859, 12.068], [5.994, 1.97, 9.639], [1.667, 3.682, 8.552], [3.699, 6.106, 11.212], [0.844, 1.93, 6.218], [7.196, 6.24, 7.712], [6.655, 10.052, 5.361], [10.175, 5.834, 5.232], [1.81, 1.853, 11.204], [10.484, 5.284, 9.851], [2.39, 1.992, 6.781], [0.526, 8.372, 10.105], [2.988, 0.855, 10.689], [7.415, 8.677, 5.755], [9.061, 9.218, 11.59], [10.187, 2.742, 9.781], [3.171, 0.928, 9.1], [9.21, 0.554, 7.887], [8.287, 7.394, 8.13], [0.269, 2.415, 11.26], [6.299, 2.237, 5.497], [8.869, 8.301, 5.11], [2.12, 8.446, 10.337], [10.222, 1.77, 7.418], [8.451, 4.296, 11.223], [7.141, 0.461, 11.424], [6.877, 4.376, 11.689], [7.6, 8.695, 7.397], [8.975, 0.312, 9.467], [2.43, 9.941, 7.022], [9.852, 5.048, 11.339], [8.49, 3.223, 17.525], [8.426, 5.774, 17.797], [6.112, 8.009, 18.668], [6.567, 9.304, 23.401], [3.169, 0.854, 16.302], [1.177, 5.233, 17.573], [3.068, 9.306, 23.403], [6.628, 5.715, 19.66], [8.58, 8.433, 17.537], [6.843, 4.393, 17.841], [6.13, 4.588, 16.056], [4.813, 6.901, 21.399], [1.555, 8.33, 14.622], [2.888, 5.584, 19.756], [4.812, 2.903, 22.975], [10.065, 6.865, 23.36], [1.315, 9.625, 21.59], [3.065, 4.052, 23.413], [6.785, 7.679, 14.839], [6.563, 1.61, 23.346], [4.727, 1.136, 17.784], [3.066, 10.74, 21.87], [1.307, 1.655, 21.39], [6.567, 10.741, 21.873], [4.811, 1.65, 21.389], [8.79, 0.501, 17.536], [10.066, 10.745, 21.876], [10.067, 9.308, 23.408], [6.627, 2.837, 19.19], [4.816, 9.623, 21.584], [8.316, 1.654, 21.394], [4.817, 8.157, 22.98], [1.356, 1.586, 19.29], [8.276, 1.566, 19.101], [1.313, 2.903, 22.98], [2.657, 7.561, 16.082], [6.56, 4.052, 23.403], [10.168, 9.536, 18.074], [8.141, 7.301, 19.117], [9.991, 4.481, 18.295], [8.318, 8.157, 22.98], [6.631, 0.315, 19.76], [6.563, 5.492, 21.879], [3.064, 5.492, 21.885], [3.097, 4.529, 17.211], [1.14, 8.04, 17.487], [1.316, 8.159, 22.985], [10.063, 1.612, 23.35], [10.216, 2.814, 19.304], [3.126, 0.621, 19.834], [4.076, 6.509, 17.334], [10.065, 5.495, 21.886], [8.318, 6.903, 21.398], [1.42, 7.046, 19.303], [10.107, 10.822, 19.73], [4.783, 4.307, 18.445], [8.316, 4.377, 21.593], [8.319, 9.626, 21.588], [2.669, 2.992, 18.79], [3.066, 6.864, 23.356], [10.141, 5.686, 19.798], [3.061, 1.61, 23.341], [1.314, 4.378, 21.598], [6.568, 6.861, 23.35], [4.687, 6.482, 19.237], [3.663, 9.307, 16.952], [4.811, 4.374, 21.588], [8.313, 2.906, 22.98], [10.063, 4.054, 23.412], [4.633, 2.365, 19.314], [1.321, 0.561, 17.525], [1.311, 6.906, 21.402], [2.996, 3.4, 13.621], [4.21, 8.01, 14.741], [2.916, 5.583, 15.408], [10.088, 8.177, 19.565], [6.393, 8.124, 12.24], [4.668, 9.682, 19.052], [4.627, 10.692, 14.891], [2.987, 9.589, 13.72], [9.41, 7.013, 15.322], [4.327, 5.84, 12.585], [9.986, 1.723, 15.482], [5.745, 9.121, 15.987], [5.376, 6.017, 14.65], [3.145, 2.862, 16.164], [3.209, 8.049, 19.481], [2.035, 0.74, 14.618]]}, "notes_on_the_results": {"known_limit": "Where our DFT code holds a lanthanide's 4f shell in the core, it uses pslibrary's PAW files with an added f projector. That projector was set by agreement with VASP, so a repeat in VASP isn't wholly independent. "}, "run_times": ["melt and quench of 2 cells with the learned potential PET-MAD, 64 runs (160 atoms): 2,003 to 4,885 s each on 4 vCPUs (AMD EPYC, Intel Xeon).", "r²SCAN relaxation in our DFT code, 125 runs (160 atoms): 117 to 984 s each on 16 vCPUs (AMD EPYC, Intel Xeon).", "HSE06 single point in our DFT code, 4 runs (160 atoms): 508 to 634 s each on 16 vCPUs (AMD EPYC)."]}